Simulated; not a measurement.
{"formula": "Li5In4", "space_group": "P-3m1", "property": "surface energy and work function", "of": {"face": "(1 0 -1 0)", "termination": "Li2In, with LiIn2 at 1.38 Å beneath it as cut"}, "method": {"name": "r²SCAN on a slab", "program": "dft", "known_error": "In our r²SCAN tests, work functions were 0.2 eV too low on average and up to 0.7 (37 faces of 16 crystals), and five elements' mean surface energies within 21% of measurement; compounds' are untested."}, "notes": ["The surface stress is rough: in our test on one face of a metal, it went from 0.8 to 1.9 N/m with the mesh and the thickness.", "The cut breaks 28.5 Li–In (2.86 to 3.35 Å), 9.5 Li–Li (2.88 to 2.95 Å) and 4.8 In–In (2.96 Å) bonds per nm², for the two new faces together.", "The slab is bare and stoichiometric. A learned potential (PET-OMat) chose its cut and starting positions, from which r²SCAN relaxed it. A reconstruction may have been missed, and no other thickness was tried."], "structure": {"cell": {"a": 4.765, "c": 8.831}, "sites": [["Li", "1a", 0, 0, 0], ["Li", "2d", "1/3", "2/3", 0.1202], ["Li", "2d", "1/3", "2/3", 0.4514], ["In", "2c", 0, 0, 0.3321], ["In", "2d", "1/3", "2/3", 0.7915]], "relaxed_in": "r²SCAN", "starting_structure": "a calculated one from the Materials Project", "slab": {"atoms": 27, "thickness_A": 12.4, "surface_cell": {"a": 4.77, "b": 8.83, "gamma": 90.0}}}, "values": {"surface_energy_J_per_m2": 0.7, "work_function_eV": 3.45, "tensile_surface_stress_averaged_over_directions_N_per_m": 0.6, "outer_atoms_move_out_from_slab_middle_A": {"Li": {"least": -0.12, "greatest": 0.07}, "In": -0.19}}, "ground_state": {"method": "r²SCAN", "program": "dft", "energy_above_hull_meV_per_atom": 0, "magnetic_order": "none"}, "run_times": {"this_property": ["The learned potential PET-OMat, first guess at the structure, which DFT may not use (9 atoms): 9 s on 4 vCPUs (Intel Xeon).", "The learned potential PET-OMat, screening and relaxations of candidate slabs, 3 runs (at most 112 atoms): from 49 s (1 face) to 3.6 min (15 faces) on 16 vCPUs (AMD EPYC), summing to 5.3 min.", "r²SCAN relaxation in a fixed cell, 4 runs (cell with vacuum): from 8 s (18 atoms, 64 k-points, 4 steps) to 38 s (27 atoms, 32 k-points, 5 steps) on 16 vCPUs (Intel Xeon), summing to 1.9 min.", "r²SCAN single point, 8 runs: from 6 s (18 atoms, 144 k-points, cell with vacuum) to 45 s (36 atoms, 84 k-points, cell with vacuum) on 16 vCPUs, summing to 3.5 min.", "Together these used 2.9 vCPU-hours.", "These runs were for 4 cuts of its faces together."]}}